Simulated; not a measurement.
{"formula": "Cs2LiGdI6", "space_group": "Fm-3m", "property": "orbital make-up of the electronic states", "method": {"name": "r²SCAN+rVV10, with Löwdin's projections of the states", "program": "our DFT code", "known_error": "In our tests on 61 crystals, our DFT code and VASP agreed within 0.05 eV on a centre and 1 point on a share nine times in ten, but another choice of orbitals often changes a share by 10 to 60% of itself, and typically moves a centre by 0.1 eV, or by 0.3 for an early metal's d and 0.7 for a metal's p."}, "notes": ["Our DFT code projects the states on free atoms' orbitals, made orthogonal by Löwdin's method, and our own script averages over energy, so counts and shares are approximate.", "A shell's centre is the mean energy of the middle 80% of its filled states, over all its element's atoms, and its marks are the means around their 10% and 90% points. Its count includes its share of the bonds, so a formally empty shell has one too.", "r²SCAN puts Gd's filled 4f states about 3 eV too high, and its empty ones too low.", "Energies are from the valence-band top, and states are counted down to −12 eV, or −17 for Cs 5p, Gd 5d and I 5p. A shell may have gaps between its marks, so its centre is a mean and needn't be a level. Weight in a distant band can pull a mark far out, and the centre too.", "The shares of the highest filled and the lowest empty state are means over any states that are degenerate with them. Those within 0.3 eV can differ, since a flatter band nearby can outweigh that state.", "The rest of the states lies in shells that aren't named, such as most elements' outer s, or in no orbital, as between the atoms. Most metals' empty p shells aren't projected on, so their neighbours' counts and shares take in part of that weight.", "The empty d shell of Cs isn't projected on, so the other atoms' shares take in part of that weight.", "The d shell of Gd is wide enough to take in part of the neighbours' states, so its weight in the filled states can be too high.", "These states are calculated without spin–orbit coupling, which would split Cs 5p, Gd 4f and I 5p.", "The remaining notes are on the crystal's structure and ground state.", "The gap of a halide in r²SCAN+rVV10 is typically 25 to 35% too narrow, by our tests.", "With spin–orbit coupling a gap in r²SCAN+rVV10 is usually too narrow, so it needn't be nearer the real one than the gap without.", "r²SCAN+rVV10 can choose the wrong magnetic order, or give one to a crystal that really has none."], "caution": "The crystal's structure or ground state is in some doubt; see the notes after the results.", "values": {"filled_shells": {"Cs 5p": {"electrons_per_atom": 6.0, "centre_eV": -7.49, "lower_mark_eV": -7.5, "upper_mark_eV": -7.5}, "Gd 5d": {"electrons_per_atom": 1.9, "centre_eV": null, "lower_mark_eV": null, "upper_mark_eV": -1.1}, "Gd 4f": {"electrons_per_atom": 7.1, "centre_eV": -4.54, "lower_mark_eV": -4.6, "upper_mark_eV": -4.5}, "I 5p": {"electrons_per_atom": 5.5, "centre_eV": -1.32, "lower_mark_eV": -2.5, "upper_mark_eV": -0.4}}, "shares_within_0.3_eV_of_the_valence_band_top_percent": {"I 5p": 99, "the rest": 1}, "shares_within_0.3_eV_of_the_conduction_band_bottom_percent": {"Gd 4f": 98, "I 5p": 1, "the rest": 1}, "shares_of_the_highest_filled_state_percent": {"I 5p": 100}, "shares_of_the_lowest_empty_state_percent": {"Gd 4f": 99, "the rest": 1}, "other_spins_edge_below_the_valence_band_top_eV": 0.01, "other_spins_edge_above_the_conduction_band_bottom_eV": 0.68, "top_and_bottom_have_opposite_spins": true}, "structure": {"cell": {"a": 11.901}, "sites": [["Cs", "8c", 0.25, 0.25, 0.25], ["Li", "4a", 0, 0, 0], ["Gd", "4b", 0.5, 0.5, 0.5], ["I", "24e", 0.2463, 0, 0]], "relaxed_in": "r²SCAN+rVV10", "starting_structure": "a calculated one from the Open Quantum Materials Database"}, "ground_state": {"method": "r²SCAN+rVV10", "program": "our DFT code", "energy_above_hull_meV_per_atom": 1, "magnetic_order": "ferromagnetic", "kind_of_order_is_decided_in_this_method": false}, "notes_on_the_results": {"notes": ["Part of Gd 5d lies far down, among the s bands, which pull its lower mark down to −10.6 eV, and can pull its centre too, which comes out at −2.64 eV, so neither is given as a value.", "The highest energy at which Cs 5p holds most of the states is −7.41 eV, and the next band begins 2.80 eV above that.", "The remaining notes are on the crystal's structure and ground state.", "The magnetic order is undecided, since the lowest states are too close to rank with confidence. The spins lie 8.4 Å or more apart and hardly couple, so they would be paramagnetic at all but the lowest temperatures."]}, "run_times": {"this_property": ["Our DFT code, r²SCAN+rVV10 single point with density of states (10 atoms, 4×4×4 k-mesh, 8×8×8 k-mesh for the density of states, spin-polarised): 47 s on 16 vCPUs (Intel Xeon)."]}}